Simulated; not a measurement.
{"formula": "Zr3TiN4", "space_group": "R-3m", "property": "Bader charges", "method": {"name": "r²SCAN, with Bader's analysis of the density", "program": "our DFT code", "known_error": "In our tests on over 100 crystals, our DFT code's and VASP's mean charges of an element differed by 0.01 e in the median, and by about 0.3 e at most, in perchlorates, where our DFT code's match a calculation with all the electrons."}, "notes": ["Sites are numbered by element in the order of the structure's list, and are given only where an element's atoms differ by 0.05 e or more.", "A Bader charge is not an oxidation state: in a salt it's usually smaller, and in an alloy it also counts how the atoms share the space.", "Our own script averages the atoms' charges, and gives any maximum of the density on a bond between two like atoms of a non-metal or metalloid to those atoms.", "Electrons between the atoms, as in an electride, count as an atom's unless the density has a maximum there."], "values": {"mean_charges_e": {"Zr": 1.99, "Ti": 1.8, "N": -1.94}, "charges_of_unlike_sites_e": {"N1": -1.91, "N2": -1.97}, "mean_basin_volumes_Å3": {"Zr": 11.2, "Ti": 8.4, "N": 12.3}}, "structure": {"cell": {"a": 3.188, "c": 31.149}, "sites": [["Zr", "3a", 0, 0, 0], ["Zr", "6c", 0, 0, 0.2471], ["Ti", "3b", 0, 0, 0.5], ["N", "6c", 0, 0, 0.1288], ["N", "6c", 0, 0, 0.3766]], "relaxed_in": "r²SCAN", "starting_structure": "a calculated one from the Alexandria database"}, "ground_state": {"method": "r²SCAN", "program": "our DFT code", "energy_above_hull_meV_per_atom": 48, "magnetic_order": "none"}, "run_times": {"this_property": ["Our DFT code, r²SCAN single point with Bader charges (8 atoms, 1,024 k-points): 11 s on 4 vCPUs (AMD EPYC)."]}}